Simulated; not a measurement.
{"formula": "Ni6RhPt", "space_group": "P4/mmm", "property": "plasma frequency and Fermi velocity", "method": {"name": "r²SCAN", "program": "The DFT code and BoltzTraP2 26.3.1", "known_error": "In our tests on 28 metals, its plasma frequencies missed the measured ones by 13% in the median and were mostly too high, most of all in the magnets Fe and FeSn, at 1.7 and 2.6 times the measured."}, "notes": ["BoltzTraP2 interpolated the bands from 1330 irreducible k-points. The sums over the Fermi surface are at 300 K, without spin–orbit coupling. The plasma frequency is Drude's, unscreened. All electrons are taken to have one mean free path λ, which isn't calculated. Correlations that make electrons heavier are left out.", "These are the figures of the magnetic order that is given, and can change much with that order.", "The remaining notes are on the crystal's structure and ground state.", "The magnetic orders were compared without spin–orbit coupling, which is strong on Rh, and can change which is lowest.", "r²SCAN can give a metal moments that are too large, or that the real one lacks, and can choose the wrong order."], "values": {"plasma_frequency_eV": 6.15, "rms_fermi_velocity_1e5_m_per_s": 3.81, "resistivity_times_mean_free_path_1e-16_ohm_m2": 6.57, "lowest_plasma_frequency_eV": 6.09, "highest_plasma_frequency_eV": 6.18, "resistivity_times_mean_free_path_along_best_axis_1e-16_ohm_m2": 6.36, "resistivity_times_mean_free_path_along_worst_axis_1e-16_ohm_m2": 7.05, "spin_polarisation_of_current_percent": 35}, "structure": {"cell": {"a": 3.608, "c": 7.204}, "sites": [["Ni", "1a", 0, 0, 0], ["Ni", "1b", 0, 0, 0.5], ["Ni", "4i", 0, 0.5, 0.2466], ["Rh", "1c", 0.5, 0.5, 0], ["Pt", "1d", 0.5, 0.5, 0.5]], "relaxed_in": "r²SCAN", "starting_structure": "a calculated one from the Alexandria database"}, "ground_state": {"method": "r²SCAN", "program": "dft", "energy_above_hull_meV_per_atom": 7, "magnetic_order": "ferromagnetic"}, "notes_on_the_results": {"notes": ["The plasma frequency is 6.18 eV in the ab plane and 6.09 along c, with a root mean square of 6.15.", "The resistivity times λ is 6.36 × 10⁻¹⁶ Ω m² in the ab plane and 7.05 along c, with a harmonic mean of 6.57.", "The mean plasma frequency is 5.05 eV for the majority spin and 3.51 eV for the minority spin, which add in squares. In these sums the two spins have 0.15 and 1.02 states per eV and atom, with root-mean-square velocities of 8.88 and 2.32 × 10⁵ m/s. With one relaxation time, the current's spin polarisation is 35%, in favour of the majority spin."]}, "run_times": {"this_property": ["r²SCAN single point with band energies, 10 runs (8 atoms, 968 k-points, spin-polarised): from 11 s (bands at 216 k-points) to 30 s (bands at 320 k-points) on 16 vCPUs (AMD EPYC), summing to 3.2 min.", "BoltzTraP2, band interpolation and Boltzmann transport, 4 runs (8 atoms): from 53 s (21 bands, 90 irreducible k-points) to 59 s (20 bands, 500 irreducible k-points) on 4 vCPUs (Intel Xeon), summing to 3.7 min.", "Together these used 66 vCPU-minutes."]}}